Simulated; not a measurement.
{"formula": "BeSiN2", "space_group": "Pna2_1", "property": "point defect", "of": {"defect": "Al on Si's site"}, "method": {"name": "r²SCAN supercell at one k-point, searched from several starting structures in PBEsol, corrected for its size, and set against HSE06's band edges", "program": "VASP 6.6.1, with our DFT code for the band edges and the permittivity, and pydefect 0.10.1 for the correction", "known_error": "Twenty-four acceptors' levels were 0.26 eV from measured ones on average, and mostly too deep, and localised holes were up to 0.8 eV too deep; formation energies were 0.5 eV off for Schottky and Frenkel pairs, nearly all in halides, and a like calculation of neutral oxygen vacancies was 0.8 eV off."}, "notes": ["Charges from +1 to −1 were calculated, in a supercell of 128 atoms whose images lie 11.0 Å apart. There, at one mean-value k-point, away from Γ, VASP relaxed six defect structures with PBEsol, and then, with r²SCAN, the best at each charge that the defect held. A relaxation stops, often at its first step in the second functional, once it is predicted to gain under 4 meV more in the first or 8 meV in the second, and that gain is counted. One that runs out of steps may have up to 50 meV left. The size correction (after Kumagai and Oba) uses a static permittivity of 8.0 to 9.1 by axis.", "The remaining notes are on the crystal's structure and ground state.", "The gap in r²SCAN is typically 20 to 30% too narrow, by our tests."], "caution": "Some of these results are doubtful; see the notes after them.", "structure": {"cell": {"a": 4.971, "b": 5.741, "c": 4.673}, "sites": [["Be", "4a", 0.083, 0.1253, 0], ["Si", "4a", 0.0851, 0.6251, -0.0003], ["N", "4a", 0.0847, 0.1281, 0.3795], ["N", "4a", 0.0791, 0.6221, 0.374]], "relaxed_in": "r²SCAN", "starting_structure": "a measured one from the Crystallography Open Database"}, "values": {"host_band_gap_eV": 6.5, "stable_charges": [0, -1], "further_charges_may_be_stable": true, "transition_levels": [{"charges": "0/-1", "above_valence_band_eV": 0.82, "below_conduction_band_eV": 5.68, "kind": "hole localised at the defect"}], "formation_energy_with_fermi_level_at_valence_band_top_eV": {"0": 2.7, "-1": 3.52}, "formation_energy_with_fermi_level_in_mid_gap_eV": 0.27, "growth_for_these_energies": {"favours_the_defect": "most", "chemical_potentials_from_elements_at_0_K_eV": {"Al": -2.23, "Si": -2.19}, "in_equilibrium_with": ["N₂ gas at 1000 K and 1 bar", "solid Be₃N₂ from the Materials Project", "solid AlN from the Materials Project"]}, "unpaired_electrons": {"0": 1, "-1": 0}}, "ground_state": {"method": "r²SCAN", "program": "our DFT code", "energy_above_hull_meV_per_atom": 0, "magnetic_order": "none"}, "notes_on_the_results": {"notes": ["Aligned by the mean electrostatic potential, HSE06's valence-band top lies 0.68 eV below r²SCAN's, and its conduction-band bottom 0.02 eV above r²SCAN's, whose gap is 5.80 eV with the supercell's settings. Unless it is said below, a deep level stays put while those edges move, so its depth changes by that edge's shift.", "At the level (0/−1) the hole is localised on and around one N (one with 1 Al, 2 Be and 1 Si neighbours). Its energy is taken from the orbital that it empties, in the distorted cell with that orbital filled, since r²SCAN would spread it out, and moves with the valence-band top from r²SCAN to HSE06. In our tests holes that spread this far over their neighbours came out 0.2 to 0.3 eV too deep in a cell of the usual size. It isn't known whether the defect can turn positive, since no starting structure put a second hole into the first one's distortion.", "At a charge of −1, it has 4 N at 1.84 Å, where Si had 4 N at 1.74 Å. At a charge of 0 the defect has the localised hole. 39% of its orbital is on one N, with 16% on another N nearby. The first N's bond to Si, of 1.70 Å, lengthens by 0.03 Å, its 2 bonds to Be, of 1.72 Å, lengthen by between 0.01 and 0.13 Å, and its bond to Al, of 1.84 Å, lengthens by 0.05 Å.", "The following capture's numbers are only for information, and aren't settled, since the carrier is loosely trapped, and in GaN such a one's emission came out 0.8 eV too low. At a charge of 0 the defect can capture an electron from the conduction-band bottom, which frees 5.68 eV. The atoms then move, by 0.8 amu^½ Å in mass-weighted distance, and give 0.61 eV to phonons, so the emission peaks at 5.07 eV. Of that relaxation, 0.21 eV is the correction for the cell's size, mostly for the ions' polarisation beyond it. The motion and its forces are only those within the cell. By the forces that set off that motion, the phonons' mean energy is 97 meV, and so the Huang–Rhys factor is 6.3. That makes the band 0.57 eV wide at half its height in the cold, and 0.59 eV at 300 K. The two states' parabolas cross 10.5 eV up, which is the classical barrier to capture without light. Any error in HSE06's gap passes into these energies.", "By this method a hole also traps itself in the perfect crystal, by 0.15 eV, so no more than the rest of its depth binds it to the defect.", "N₂ is taken as no richer than at 1000 K and 1 bar, and all else is at 0 K. With the Fermi level less than 2.99 eV below the conduction-band bottom its energy is below zero, so it would form until it had pushed the Fermi level back.", "Only the nearest neighbours are listed, so longer bonds may be left out. HSE06 often makes so wide a gap too narrow, by a few tenths of an eV or, in the widest, by over 2 eV, so levels may lie further from one edge or both than is given, and one just inside the true gap may be missed. The edges' error also passes into the formation energies of charged states, and of those with a shallow or localised carrier."]}, "run_times": {"this_property": ["Our DFT code, r²SCAN single point (16 atoms, 72 k-points): 4 s on 4 vCPUs (AMD EPYC).", "Our DFT code, HSE06 single point with band energies (16 atoms, 54 k-points, bands at 3 k-points): 18 s on 16 vCPUs (AMD EPYC).", "Our DFT code, r²SCAN single point with band energies (16 atoms, 180 k-points, bands at 4 k-points): 16 s on 4 vCPUs (AMD EPYC).", "Our DFT code, r²SCAN DFPT Γ-point phonons, permittivity and Born charges with their ground state (16 atoms, 72 k-points, further k-points of its own for the field's response): 11 s on 16 vCPUs (AMD EPYC).", "pydefect, finite-size charge corrections, 8 runs: 2 to 3 s each on 4 vCPUs, summing to 17 s.", "Its runs, timed or not, include those on the perfect crystal, and any on an element, but not those behind its hull of competing phases."]}}